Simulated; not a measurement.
{"formula": "Sc2Mn3Fe", "space_group": "Cmcm", "property": "orbital make-up of the electronic states", "method": {"name": "r²SCAN, with Löwdin's projections of the states", "program": "our DFT code", "known_error": "In our tests on 61 crystals, our DFT code and VASP agreed within 0.05 eV on a centre and 1 point on a share nine times in ten, but another choice of orbitals often changes a share by 10 to 60% of itself, and typically moves a centre by 0.1 eV, or by 0.3 for an early metal's d and 0.7 for a metal's p."}, "notes": ["Our DFT code projects the states on free atoms' orbitals, made orthogonal by Löwdin's method, and our own script averages over energy, so counts and shares are approximate.", "A shell's centre is the mean energy of the middle 80% of its filled states, over all its element's atoms, and its marks are the means around their 10% and 90% points. Its count includes its share of the bonds, so a formally empty shell has one too.", "Energies are from the Fermi level, and states are counted down to −12 eV, or −17 for Sc 3d. A shell may have gaps between its marks, so its centre is a mean and needn't be a level. Weight in a distant band can pull a mark far out, and the centre too.", "Densities of states are of both spins, and are converged to about 5%, except beside narrow peaks and in dips. Those at the Fermi level are averaged over about 0.1 eV, so beside a steep edge they take in its tail.", "The rest of the states lies in shells that aren't named, such as most elements' outer s, or in no orbital, as between the atoms. Most metals' empty p shells aren't projected on, so their neighbours' counts and shares take in part of that weight.", "The d shell of Sc is wide enough to take in part of the neighbours' states, so its weight in the filled states and at the Fermi level can be too high.", "The remaining notes are on the crystal's structure and ground state.", "r²SCAN puts the magnetic metals Cr, Fe and Co too low in energy beside many of their compounds, so one that has been made can seem unstable, most of all where that element is among its competing phases.", "A non-collinear magnetic order, of which none was calculated, may be lower.", "r²SCAN can give a metal moments that are too large, or that the real one lacks, and can choose the wrong order.", "r²SCAN's large moments on Mn made several metals' volumes over 5% too large in our tests."], "caution": "The crystal's structure or ground state is in some doubt; see the notes after the results.", "structure": {"cell": {"a": 5.31, "b": 8.63, "c": 8.369}, "sites": [["Sc", "8f", 0, 0.3383, 0.0615], ["Mn", "4c", 0, 0.8407, 0.25], ["Mn", "8g", 0.2484, 0.0957, 0.25], ["Fe", "4a", 0, 0, 0]], "relaxed_in": "r²SCAN", "starting_structure": "a calculated one from the Alexandria database"}, "values": {"filled_shells": {"Sc 3d": {"electrons_per_atom": 2.0, "centre_eV": -1.44, "lower_mark_eV": -3.8, "upper_mark_eV": -0.2}, "Mn 3d": {"electrons_per_atom": 5.7, "centre_eV": -2.73, "lower_mark_eV": -4.0, "upper_mark_eV": -0.8}, "Fe 3d": {"electrons_per_atom": 6.8, "centre_eV": -2.27, "lower_mark_eV": -3.8, "upper_mark_eV": -0.5}}, "states_at_the_fermi_level_per_eV_per_atom": 0.53, "mean_states_per_eV_per_atom_in_ranges_from_the_fermi_level": {"−1.5 to 0 eV": 1.07, "−0.3 to 0 eV": 0.95, "0 to 0.3 eV": 0.66, "0 to 1.5 eV": 1.12}, "shares_at_the_fermi_level_percent": {"Mn 3d": 38, "Sc 3d": 30, "Fe 3d": 14, "the rest": 18}, "states_at_the_fermi_level_per_eV_per_atom_of_its_element": {"Sc 3d": 0.47, "Mn 3d": 0.41, "Fe 3d": 0.44}}, "ground_state": {"method": "r²SCAN", "program": "our DFT code", "energy_above_hull_meV_per_atom": 70, "magnetic_order": "ferrimagnetic", "kind_of_order_is_decided_in_this_method": false}, "notes_on_the_results": {"notes": ["Within 1.5 eV of the Fermi level the density of states, per eV and atom and averaged over about 0.1 eV, is highest (1.63) at +1.20 eV. Within 1.5 eV of the Fermi level it is lowest (0.53) at the Fermi level.", "The remaining notes are on the crystal's structure and ground state.", "The crystal's relaxation began in space group P6_3/mmc with 12 atoms in the primitive cell, and didn't keep that symmetry.", "The magnetic order is undecided, since the lowest states are too close to rank with confidence."]}, "run_times": {"this_property": ["Our DFT code, r²SCAN single point with density of states (12 atoms, 320 k-points, 1,800-point k-mesh for the density of states, spin-polarised): 66 s on 16 vCPUs (AMD EPYC)."]}}